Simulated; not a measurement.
{"formula": "CuHg2GaSe4", "space_group": "I-42m", "property": "plasma frequency and Fermi velocity", "method": {"name": "r²SCAN+rVV10", "program": "The DFT code and BoltzTraP2 26.3.1", "known_error": "In our tests on 28 metals, its plasma frequencies missed the measured ones by 13% in the median and were mostly too high, most of all in the magnets Fe and FeSn, at 1.7 and 2.6 times the measured."}, "notes": ["The remaining notes are on the crystal's structure and ground state.", "r²SCAN+rVV10 puts Cu's and Ag's filled d levels too high, so such a compound's gap is typically 0.6 to 1.1 eV too narrow, and can close."], "caution": "Some of these results are doubtful; see the notes after them.", "structure": {"cell": {"a": 5.789, "c": 11.952}, "sites": [["Cu", "2a", 0, 0, 0], ["Hg", "4d", 0, 0.5, 0.25], ["Ga", "2b", 0, 0, 0.5], ["Se", "8i", 0.2486, 0.2486, 0.1085]], "relaxed_in": "r²SCAN+rVV10", "starting_structure": "a calculated one, made by putting other elements into a structure from the Materials Project or the Crystallography Open Database and relaxing it with the learned potential PET-OMat"}, "values": {"plasma_frequency_eV": null, "rms_fermi_velocity_1e5_m_per_s": null, "resistivity_times_mean_free_path_1e-16_ohm_m2": null}, "ground_state": {"method": "r²SCAN+rVV10", "program": "dft", "energy_above_hull_meV_per_atom": 24, "magnetic_order": "none"}, "notes_on_the_results": {"notes": ["BoltzTraP2 interpolated the bands from 4641 irreducible k-points. The sums over the Fermi surface are at 300 K, without spin–orbit coupling. The plasma frequency is Drude's, unscreened. All electrons are taken to have one mean free path λ, which isn't calculated. Correlations that make electrons heavier are left out. The figures below failed a check, so they are only a guide, and aren't given as values.", "The plasma frequency is 0.21 eV in the ab plane and 0.16 along c, with a root mean square of 0.19. The root-mean-square velocity is 4.18 × 10⁵ m/s.", "The resistivity times λ is 6600 × 10⁻¹⁶ Ω m² in the ab plane and 9700 along c, with a harmonic mean of 7400. A product of over 999 isn't given as a value, since it is only rough, and the k-mesh's noise can make it far too low.", "With under 0.02 states per eV and atom at the Fermi level the sums are unsure, since the k-meshes may miss or misjudge such small pockets of carriers. The valence and conduction bands overlap by next to nothing, if at all, so the number of carriers depends strongly on the temperature.", "A plasma frequency under 0.2 eV may be mostly the k-mesh's noise."]}, "run_times": {"this_property": ["r²SCAN+rVV10 single point with band energies (8 atoms, 245 k-points, bands at 46 k-points): 29 s on 4 vCPUs (AMD EPYC).", "r²SCAN+rVV10 single point with band energies, 12 runs (8 atoms, 245 k-points): from 11 s (bands at 105 k-points) to 81 s (bands at 1,547 k-points) on 16 vCPUs, summing to 8.0 min.", "BoltzTraP2, band interpolation and Boltzmann transport, 5 runs (8 atoms, 4 bands): from 3 s (46 irreducible k-points) to 24 s (1,590 irreducible k-points) on 4 vCPUs (AMD EPYC), summing to 40 s.", "BoltzTraP2, band interpolation and Boltzmann transport (8 atoms, 4 bands, 4,641 irreducible k-points): 2.0 min on 32 vCPUs (AMD EPYC).", "Together these used 3.3 vCPU-hours."]}}